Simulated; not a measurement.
{"formula": "PtAuIn2", "space_group": "P-3m1", "property": "surface energy and work function", "of": {"face": "(0 0 0 1)", "termination": "half a plane of Au, with In at 1.48 Å beneath it as cut"}, "method": {"name": "r²SCAN on a slab", "program": "dft", "known_error": "In our r²SCAN tests, work functions were 0.2 eV too low on average and up to 0.7 (37 faces of 16 crystals), and five elements' mean surface energies within 21% of measurement; compounds' are untested."}, "notes": ["The surface stress is rough: in our test on one face of a metal, it went from 0.8 to 1.9 N/m with the mesh and the thickness.", "The cut leaves half of one plane on each side, and a face that ends in a whole plane can have very different values.", "The cut breaks 19.2 Au–In (2.87 Å) and 6.4 Pt–Au (2.74 Å) bonds per nm², for the two new faces together.", "The slab is bare and stoichiometric. A learned potential (PET-OMat) chose its cut and starting positions, from which r²SCAN relaxed it. A reconstruction may have been missed, and no other thickness was tried.", "The values leave out spin–orbit coupling."], "structure": {"cell": {"a": 4.249, "c": 5.471}, "sites": [["Pt", "1a", 0, 0, 0], ["Au", "1b", 0, 0, 0.5], ["In", "2d", "1/3", "2/3", 0.2293]], "relaxed_in": "r²SCAN", "starting_structure": "a guess, made by putting other elements into another crystal's structure, and relaxing or resizing it with learned potentials", "slab": {"atoms": 24, "thickness_A": 16.4, "surface_cell": {"a": 4.25, "b": 7.36, "gamma": 90.0}}}, "values": {"surface_energy_J_per_m2": 1.19, "work_function_eV": 3.98, "tensile_surface_stress_averaged_over_directions_N_per_m": 0.0, "outer_atoms_move_out_from_slab_middle_A": {"Au": -0.12}}, "ground_state": {"method": "r²SCAN", "program": "dft", "energy_above_hull_meV_per_atom": 0, "magnetic_order": "none"}, "notes_on_the_results": {"notes": ["Another cut of this face gives 1.18 J/m², as the mean of its two sides."]}, "run_times": {"this_property": ["The learned potential PET-OMat, first guess at the structure, which DFT may not use (4 atoms): 10 s on 4 vCPUs (AMD EPYC).", "The learned potential PET-OMat, screening and relaxations of candidate slabs, 3 runs (at most 112 atoms): from 24 s (1 face) to 2.4 min (12 faces) on 16 vCPUs, summing to 3.3 min.", "r²SCAN relaxation in a fixed cell, 5 runs (cell with vacuum): from 24 s (16 atoms, 63 k-points, 4 steps) to 2.5 min (40 atoms, 30 k-points, 5 steps) on 16 vCPUs (Intel Xeon), summing to 6.4 min.", "r²SCAN single point, 6 runs: from 26 s (8 atoms, 1,248 k-points) to 2.9 min (40 atoms, 56 k-points, cell with vacuum) on 16 vCPUs, summing to 7.0 min.", "r²SCAN single point, 4 runs: from 18 s (4 atoms, 2,028 k-points) to 74 s (4 atoms, 2,288 k-points) on 4 vCPUs (Intel Xeon), summing to 3.2 min.", "Together these used 4.7 vCPU-hours.", "These runs were for 5 cuts of its faces together."]}}